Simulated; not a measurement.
{"formula": "BaPd2As2", "space_group": "I4/mmm", "property": "sound speeds, the Debye temperature, and rough estimates of the thermal conductivity", "method": {"name": "Christoffel's equation for sound, starting from the crystal as relaxed in vdW-DF2", "program": "VASP 6.6.1", "in_general": "The elastic constants, from strained cells in the ground state's own method, give the speeds and the Debye temperature. Cahill's model gives the conductivity of a glass, and Slack's formula a rough one for the crystal, with no scattering calculated and the anharmonicity guessed from Poisson's ratio. In our test on 51 measured crystals, with r²SCAN's elastic constants, Slack's was typically off by a factor of 2.6, either way. The ground state's own program gives the stresses. Our own scripts fit the elastic constants to them, and apply the published formulas."}, "structure": {"cell": {"a": 4.716, "c": 10.9}, "sites": [["Ba", "2a", 0, 0, 0], ["Pd", "4d", 0, 0.5, 0.25], ["As", "4e", 0, 0, 0.3681]], "relaxed_in": "vdW-DF2", "starting_structure": "a calculated one from the Materials Project"}, "values": {"longitudinal_sound_speed_of_a_polycrystal_in_km/s": null, "shear_sound_speed_of_a_polycrystal_in_km/s": null, "Debye_mean_of_the_sound_speeds_in_km/s": null, "highest_sound_speed_in_any_direction_in_km/s": null, "lowest_sound_speed_in_any_direction_in_km/s": null, "acoustic_impedance_of_a_polycrystal_in_MRayl": null, "Debye_temperature_from_the_elastic_constants_in_K": null, "least_lattice_thermal_conductivity_at_300_K_by_Cahill's_model_in_W/(m_K)": null, "lattice_thermal_conductivity_at_300_K_by_Slack's_formula_in_W/(m_K)": null}, "notes_on_the_results": {"notes": ["Sound, from the elastic constants by VASP's vdW-DF2: not settled. Two cells with opposite strains lie on average 2.89 meV per atom lower than they would if their stress were linear in the strain, so the stresses give no reliable elastic constants. That happens where a strain of that size tips the atoms towards another arrangement."]}, "run_times": {"this_calculation": ["The learned potential PET-OMat, finite-difference Hessian to precondition DFT's relaxation, 5 runs (5 atoms): 7 to 15 s each on 4 vCPUs, summing to 46 s.", "VASP, vdW-DF2 relaxation in a fixed cell for the elastic constants, 5 runs (5 atoms, 14×14×14 k-mesh): from 7.2 min (3 steps) to 2.8 h (13 steps) on 16 vCPUs, summing to 5.3 h.", "VASP, vdW-DF2 single point for the elastic constants (5 atoms, 14×14×14 k-mesh): 2.4 min on 16 vCPUs (AMD EPYC).", "Together these used 85 vCPU-hours."]}}